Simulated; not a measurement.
{"material": "amorphous Nb₀.₅Y₀.₅O₁.₇₁N₀.₁₉ on AlGaAs₂", "family": "amorphous insulators on silicon, germanium and other cubic channels", "design": {"channel": "AlGaAs2", "host": "Y", "guest": "Nb", "share": 0.5, "nitrogen": 0.1}, "what": "one periodic stack of amorphous Nb₀.₅Y₀.₅O₁.₇₁N₀.₁₉ and AlGaAs₂(001), with two interfaces", "formula": "Al24Ga24Nb22Y22As40N10O85", "method": "A stack is periodic, with two abrupt interfaces on AlGaAs₂(001), and has no native oxide, interlayer, hydrogen or fixed charge. Both of the channel's faces end in Al and Ga. The insulator has just enough extra anions to take the electrons of the faces' cut bonds. The channel is an unstrained, ordered cell of eight atoms, and not a random alloy. The insulator was melted and quenched between the faces by the learned potential PET-MAD, with every mass set to 25 u, under restraints that keep the channel whole, its back bonds free of anions, the anions apart and the film unpolarised. Then r²SCAN relaxed it for up to about eight steps at one k-point, with the channel's inner planes held, and lined up the two sides by the potentials at their atoms. The insulator's edges are medians over 6 cells of the glass alone, which PET-MAD quenched and r²SCAN relaxed. They are from PBE0 with 1/ε∞ of exact exchange, in one snapshot of PET-MAD's zero-point and 300 K vibrations. The channel's edges are HSE06's at r²SCAN's lattice, with the valence edge raised as spin–orbit coupling raises r²SCAN's. The code is our DFT code, but for the channel's lattice and spin–orbit shift and the glass's ε∞, which are VASP's.", "check_against_measurements": {"summary": "This method failed its check, against internal photoemission from one group on 12 channels and photoemission from seven groups on silicon. Between channels, a change in the insulator's conduction edge over the channel's valence edge was 0.68 eV off (root mean square), where 0.5 was allowed and predicting no change gives 0.70. A change of insulator was 0.69 eV off for electrons, against 0.64, and 0.87 for holes, against 0.92. Without silica, both were about twice as far off as predicting no change. Against internal photoemission, the conduction edges of insulators other than silica lay 0.5 eV too low on silicon, on average, and 0.5 eV too high on germanium. Barriers for holes were 0.7 eV too high on average, and Al₂O₃'s and HfO₂'s on silicon 0.9 to 2.3 eV too high. Nine of the alloy channels weren't compared, SiGe among them. The channel's gap, which the barrier for electrons subtracts, is unchecked, as are the density, the permittivity and the bonds.", "properties": {}}, "caveats": ["The potential feels no long-range field, and it sets where the ions near the interface end up, and so the interface's dipole. Melting eight pairs again in r²SCAN moved their mean barriers by up to 0.7 eV, and the standard errors leave that out.", "A stack has a gap if r²SCAN gives it over 0.3 eV at its one k-point. The others are averaged in, and the mean is unsound if they are the majority.", "By our own rule, a cell is partly crystallised if its cations' strongest Bragg peak is over half a perfect crystal's. Glassy ones have 0.15 to 0.4 of it, and some lie between.", "The hybrid's gaps of these glasses can miss those of real films by about 2 eV either way. Silica's is 9.9 eV against a measured 8.9 (Afanas'ev and Stesmans, 2000)."], "this_stack": {"electron_barrier_ev": 0.01, "hole_barrier_ev": 2.855, "r2scan_gap_at_one_k_point_ev": 1.285}, "mean_of_all_stacks": {"electron_barrier_ev": 0.143, "hole_barrier_ev": 2.723, "percent_with_a_gap": 100.0}, "partly_crystallised": false, "strongest_bragg_peak_of_the_cations": 0.204, "mean_atom_of_the_channel_faces": {"bonds_to_insulator_anions": 1.875, "bonds_to_insulator_cations": 0.062, "bonds_along_the_face": 0.0, "share_with_under_four_bonds": 0.125}, "largest_force_left_ev_angstrom": 0.092, "quench_ps": 13.8, "structure_from_learned_potential": {"lattice_angstrom": [[11.347, 0.0, 0.0], [0.0, 11.347, 0.0], [0.0, 0.0, 32.579]], "sites_fractional": [["Al", 0.0292, 0.014, 0.4459], ["Ga", 0.224, 0.235, 0.4366], ["Al", 0.9703, 0.4779, 0.4408], ["Ga", 0.2477, 0.767, 0.4329], ["Al", 0.4597, 0.9734, 0.4314], ["Ga", 0.7736, 0.2667, 0.4368], ["Al", 0.532, 0.5338, 0.4261], ["Ga", 0.7302, 0.7305, 0.4314], ["As", 0.1123, 0.3765, 0.3941], ["As", 0.3643, 0.1252, 0.391], ["As", 0.1133, 0.8794, 0.3919], ["As", 0.3651, 0.6226, 0.3927], ["As", 0.6262, 0.3699, 0.3932], ["As", 0.8805, 0.1177, 0.3972], ["As", 0.6203, 0.8769, 0.3924], ["As", 0.8743, 0.6187, 0.3922], ["Al", 0.9962, 0.2465, 0.3502], ["Ga", 0.2455, 0.9987, 0.3478], ["Al", 0.9968, 0.7477, 0.3486], ["Ga", 0.2421, 0.4925, 0.3494], ["Al", 0.4953, 0.2456, 0.3491], ["Ga", 0.752, 0.0026, 0.3505], ["Al", 0.4973, 0.7486, 0.3484], ["Ga", 0.7492, 0.498, 0.3475], ["As", 0.1246, 0.125, 0.3048], ["As", 0.3754, 0.375, 0.3048], ["As", 0.1246, 0.625, 0.3048], ["As", 0.3754, 0.875, 0.3048], ["As", 0.6246, 0.125, 0.3048], ["As", 0.8754, 0.375, 0.3048], ["As", 0.6246, 0.625, 0.3048], ["As", 0.8754, 0.875, 0.3048], ["Al", 0.0, 0.0, 0.2612], ["Ga", 0.25, 0.25, 0.2612], ["Al", 0.0, 0.5, 0.2612], ["Ga", 0.25, 0.75, 0.2612], ["Al", 0.5, 0.0, 0.2612], ["Ga", 0.75, 0.25, 0.2612], ["Al", 0.5, 0.5, 0.2612], ["Ga", 0.75, 0.75, 0.2612], ["As", 0.1246, 0.375, 0.2177], ["As", 0.3754, 0.125, 0.2177], ["As", 0.1246, 0.875, 0.2177], ["As", 0.3754, 0.625, 0.2177], ["As", 0.6246, 0.375, 0.2177], ["As", 0.8754, 0.125, 0.2177], ["As", 0.6246, 0.875, 0.2177], ["As", 0.8754, 0.625, 0.2177], ["Al", 0.0, 0.25, 0.1741], ["Ga", 0.25, 0.0, 0.1741], ["Al", 0.0, 0.75, 0.1741], ["Ga", 0.25, 0.5, 0.1741], ["Al", 0.5, 0.25, 0.1741], ["Ga", 0.75, 0.0, 0.1741], ["Al", 0.5, 0.75, 0.1741], ["Ga", 0.75, 0.5, 0.1741], ["As", 0.1246, 0.125, 0.1306], ["As", 0.3754, 0.375, 0.1306], ["As", 0.1246, 0.625, 0.1306], ["As", 0.3754, 0.875, 0.1306], ["As", 0.6246, 0.125, 0.1306], ["As", 0.8754, 0.375, 0.1306], ["As", 0.6246, 0.625, 0.1306], ["As", 0.8754, 0.875, 0.1306], ["Al", 0.9936, 0.0057, 0.0874], ["Ga", 0.2448, 0.2555, 0.0864], ["Al", 0.0001, 0.5025, 0.0878], ["Ga", 0.2524, 0.7456, 0.0863], ["Al", 0.4998, 0.0004, 0.0872], ["Ga", 0.741, 0.2567, 0.0857], ["Al", 0.498, 0.501, 0.0832], ["Ga", 0.7495, 0.7507, 0.0844], ["As", 0.1131, 0.3757, 0.0417], ["As", 0.3748, 0.1313, 0.044], ["As", 0.1163, 0.8743, 0.0475], ["As", 0.3755, 0.6285, 0.0371], ["As", 0.6151, 0.3714, 0.0374], ["As", 0.8682, 0.1313, 0.0426], ["As", 0.6092, 0.8694, 0.0408], ["As", 0.892, 0.6344, 0.043], ["Al", 0.9661, 0.2732, 0.9959], ["Ga", 0.2795, 0.9634, 0.0135], ["Al", 0.0244, 0.752, 0.9931], ["Ga", 0.209, 0.533, 0.0003], ["Al", 0.4885, 0.2272, 0.9885], ["Ga", 0.7105, 0.0272, 0.0056], ["Al", 0.4638, 0.7849, 0.9874], ["Ga", 0.7802, 0.4837, 0.0061], ["Y", 0.8295, 0.5739, 0.8466], ["O", 0.3444, 0.9461, 0.7349], ["O", 0.1018, 0.447, 0.7154], ["O", 0.7485, 0.3742, 0.5796], ["O", 0.6206, 0.3723, 0.836], ["Y", 0.9992, 0.7312, 0.5061], ["O", 0.2666, 0.1739, 0.8621], ["O", 0.2116, 0.6202, 0.6543], ["Nb", 0.7319, 0.345, 0.7967], ["O", 0.0119, 0.0921, 0.8555], ["Nb", 0.6487, 0.7153, 0.6788], ["O", 0.7748, 0.9777, 0.9533], ["Nb", 0.6432, 0.6101, 0.9262], ["O", 0.1318, 0.0837, 0.7213], ["O", 0.0076, 0.5634, 0.882], ["O", 0.3462, 0.3092, 0.794], ["O", 0.1603, 0.4901, 0.8198], ["O", 0.7908, 0.1744, 0.9047], ["O", 0.1268, 0.1225, 0.4576], ["N", 0.4971, 0.2628, 0.5397], ["Nb", 0.7509, 0.4688, 0.631], ["Y", 0.8939, 0.3422, 0.9031], ["Nb", 0.1593, 0.0183, 0.8563], ["Y", 0.2038, 0.8218, 0.9265], ["O", 0.8341, 0.9358, 0.8742], ["O", 0.5378, 0.7562, 0.626], ["O", 0.0172, 0.2037, 0.9513], ["O", 0.3722, 0.8631, 0.4525], ["O", 0.9364, 0.2215, 0.545], ["O", 0.0976, 0.3421, 0.8843], ["O", 0.8748, 0.382, 0.9747], ["N", 0.5849, 0.9494, 0.883], ["O", 0.2089, 0.9083, 0.5571], ["N", 0.6059, 0.0541, 0.6347], ["N", 0.9692, 0.9128, 0.7584], ["Y", 0.1756, 0.7802, 0.62], ["N", 0.3404, 0.8755, 0.9725], ["O", 0.2315, 0.6527, 0.8857], ["Y", 0.1423, 0.6924, 0.8243], ["O", 0.7376, 0.3546, 0.6728], ["Y", 0.9076, 0.4151, 0.5321], ["O", 0.8853, 0.3711, 0.8343], ["O", 0.4271, 0.49, 0.5627], ["O", 0.4377, 0.1698, 0.7103], ["O", 0.2894, 0.9773, 0.6354], ["O", 0.5272, 0.1657, 0.8889], ["Nb", 0.8868, 0.7527, 0.6039], ["O", 0.5414, 0.7306, 0.9461], ["N", 0.4424, 0.9881, 0.5545], ["O", 0.7933, 0.6471, 0.6375], ["O", 0.635, 0.0031, 0.7151], ["Y", 0.952, 0.0186, 0.9237], ["O", 0.6562, 0.4759, 0.5141], ["O", 0.6194, 0.5569, 0.6757], ["O", 0.3263, 0.623, 0.7359], ["O", 0.7368, 0.8566, 0.647], ["O", 0.681, 0.9376, 0.8019], ["Y", 0.0506, 0.0331, 0.658], ["O", 0.8707, 0.1076, 0.6705], ["O", 0.9804, 0.8481, 0.6361], ["O", 0.6961, 0.0501, 0.545], ["N", 0.9931, 0.6502, 0.7774], ["Nb", 0.6893, 0.6325, 0.5204], ["O", 0.3258, 0.9404, 0.8732], ["O", 0.511, 0.0502, 0.4733], ["O", 0.8329, 0.6149, 0.5506], ["O", 0.0681, 0.2314, 0.6411], ["O", 0.6939, 0.2119, 0.4825], ["Y", 0.3459, 0.8215, 0.5191], ["Nb", 0.242, 0.5246, 0.6988], ["Nb", 0.3856, 0.7805, 0.7506], ["O", 0.6124, 0.6299, 0.456], ["Nb", 0.7109, 0.8637, 0.8511], ["O", 0.1345, 0.6593, 0.9727], ["N", 0.5456, 0.7317, 0.5384], ["O", 0.0263, 0.054, 0.5899], ["Nb", 0.1329, 0.9207, 0.7433], ["O", 0.0958, 0.3807, 0.5575], ["N", 0.6049, 0.1259, 0.9717], ["Y", 0.4863, 0.3554, 0.8891], ["Y", 0.0007, 0.4394, 0.7769], ["O", 0.3242, 0.7107, 0.5783], ["O", 0.0004, 0.5484, 0.4871], ["O", 0.1549, 0.0318, 0.9175], ["O", 0.5309, 0.4942, 0.9271], ["O", 0.1108, 0.2634, 0.7946], ["O", 0.2945, 0.3272, 0.4745], ["O", 0.5509, 0.3565, 0.6236], ["O", 0.691, 0.7014, 0.8765], ["Y", 0.9288, 0.3079, 0.6825], ["Nb", 0.7276, 0.0135, 0.6684], ["O", 0.4514, 0.0741, 0.8056], ["O", 0.8752, 0.3717, 0.4623], ["Y", 0.6191, 0.0981, 0.7724], ["Nb", 0.5727, 0.3874, 0.5688], ["Nb", 0.4536, 0.0354, 0.8617], ["O", 0.3567, 0.4185, 0.6867], ["O", 0.1889, 0.7418, 0.4854], ["Nb", 0.8835, 0.7625, 0.7641], ["O", 0.6299, 0.5605, 0.5893], ["Nb", 0.0753, 0.2258, 0.5826], ["Nb", 0.2252, 0.3319, 0.83], ["O", 0.9132, 0.2872, 0.7475], ["O", 0.7901, 0.4951, 0.7807], ["Y", 0.8937, 0.0333, 0.5408], ["O", 0.0173, 0.8526, 0.9524], ["O", 0.8128, 0.8579, 0.5682], ["N", 0.2347, 0.1864, 0.567], ["O", 0.3073, 0.4145, 0.8771], ["Y", 0.5366, 0.34, 0.693], ["O", 0.7324, 0.6053, 0.9724], ["O", 0.9096, 0.4471, 0.6324], ["O", 0.6293, 0.2932, 0.7519], ["O", 0.7662, 0.7315, 0.72], ["O", 0.1795, 0.0257, 0.7967], ["Y", 0.3004, 0.146, 0.759], ["Nb", 0.5821, 0.1358, 0.5141], ["O", 0.4625, 0.774, 0.796], ["Y", 0.2075, 0.2327, 0.9286], ["O", 0.3939, 0.2682, 0.9487], ["Nb", 0.2993, 0.0303, 0.579], ["Y", 0.4476, 0.0024, 0.6802], ["O", 0.8058, 0.7497, 0.8143], ["Nb", 0.4796, 0.6515, 0.584], ["O", 0.9699, 0.9372, 0.4882], ["O", 0.1396, 0.865, 0.6897], ["O", 0.0297, 0.7152, 0.5753], ["O", 0.7725, 0.1738, 0.8024], ["Y", 0.6131, 0.9128, 0.5844], ["Y", 0.2936, 0.3545, 0.5356], ["Nb", 0.1585, 0.5068, 0.8983], ["O", 0.2178, 0.7946, 0.7736], ["O", 0.1923, 0.443, 0.9505], ["O", 0.5127, 0.7851, 0.706], ["O", 0.1114, 0.8584, 0.8601], ["O", 0.7622, 0.4885, 0.8998], ["Nb", 0.6683, 0.0753, 0.9208], ["O", 0.7911, 0.7335, 0.4849], ["Y", 0.9591, 0.1362, 0.7897]]}, "structure_after_r2scan": {"lattice_angstrom": [[11.347, 0.0, 0.0], [0.0, 11.347, 0.0], [0.0, 0.0, 32.579]], "sites_fractional": [["Al", 0.0392, 0.0137, 0.4447], ["Ga", 0.2319, 0.2344, 0.437], ["Al", 0.9795, 0.4796, 0.4389], ["Ga", 0.2592, 0.7695, 0.436], ["Al", 0.4683, 0.974, 0.4321], ["Ga", 0.783, 0.2685, 0.4377], ["Al", 0.5389, 0.532, 0.4274], ["Ga", 0.7367, 0.7302, 0.4305], ["As", 0.1199, 0.3748, 0.394], ["As", 0.3686, 0.1233, 0.3915], ["As", 0.1225, 0.8759, 0.3929], ["As", 0.3711, 0.6228, 0.3945], ["As", 0.6312, 0.368, 0.3941], ["As", 0.8851, 0.1178, 0.3975], ["As", 0.6249, 0.8759, 0.3925], ["As", 0.8779, 0.6182, 0.3913], ["Al", 0.9989, 0.2479, 0.3501], ["Ga", 0.2482, 0.9997, 0.3477], ["Al", 0.9999, 0.7494, 0.3486], ["Ga", 0.2455, 0.4948, 0.3494], ["Al", 0.4974, 0.2465, 0.3493], ["Ga", 0.7543, 0.0039, 0.3502], ["Al", 0.4991, 0.7492, 0.3487], ["Ga", 0.7496, 0.4976, 0.3474], ["As", 0.1246, 0.125, 0.3048], ["As", 0.3754, 0.375, 0.3048], ["As", 0.1246, 0.625, 0.3048], ["As", 0.3754, 0.875, 0.3048], ["As", 0.6246, 0.125, 0.3048], ["As", 0.8754, 0.375, 0.3048], ["As", 0.6246, 0.625, 0.3048], ["As", 0.8754, 0.875, 0.3048], ["Al", 0.0, 0.0, 0.2612], ["Ga", 0.25, 0.25, 0.2612], ["Al", 0.0, 0.5, 0.2612], ["Ga", 0.25, 0.75, 0.2612], ["Al", 0.5, 0.0, 0.2612], ["Ga", 0.75, 0.25, 0.2612], ["Al", 0.5, 0.5, 0.2612], ["Ga", 0.75, 0.75, 0.2612], ["As", 0.1246, 0.375, 0.2177], ["As", 0.3754, 0.125, 0.2177], ["As", 0.1246, 0.875, 0.2177], ["As", 0.3754, 0.625, 0.2177], ["As", 0.6246, 0.375, 0.2177], ["As", 0.8754, 0.125, 0.2177], ["As", 0.6246, 0.875, 0.2177], ["As", 0.8754, 0.625, 0.2177], ["Al", 0.0, 0.25, 0.1741], ["Ga", 0.25, 0.0, 0.1741], ["Al", 0.0, 0.75, 0.1741], ["Ga", 0.25, 0.5, 0.1741], ["Al", 0.5, 0.25, 0.1741], ["Ga", 0.75, 0.0, 0.1741], ["Al", 0.5, 0.75, 0.1741], ["Ga", 0.75, 0.5, 0.1741], ["As", 0.1246, 0.125, 0.1306], ["As", 0.3754, 0.375, 0.1306], ["As", 0.1246, 0.625, 0.1306], ["As", 0.3754, 0.875, 0.1306], ["As", 0.6246, 0.125, 0.1306], ["As", 0.8754, 0.375, 0.1306], ["As", 0.6246, 0.625, 0.1306], ["As", 0.8754, 0.875, 0.1306], ["Al", 0.995, 0.0048, 0.0878], ["Ga", 0.2473, 0.2539, 0.0867], ["Al", 0.0015, 0.5021, 0.0874], ["Ga", 0.2547, 0.744, 0.0862], ["Al", 0.5015, 0.9989, 0.0869], ["Ga", 0.7432, 0.2554, 0.0859], ["Al", 0.5003, 0.4994, 0.083], ["Ga", 0.7516, 0.7491, 0.0848], ["As", 0.1196, 0.3763, 0.0419], ["As", 0.3776, 0.1313, 0.0435], ["As", 0.1185, 0.8743, 0.0479], ["As", 0.3806, 0.6291, 0.037], ["As", 0.62, 0.3702, 0.037], ["As", 0.8739, 0.1325, 0.0433], ["As", 0.6151, 0.8697, 0.041], ["As", 0.8955, 0.6368, 0.0425], ["Al", 0.9754, 0.2726, 0.9969], ["Ga", 0.2819, 0.9626, 0.0136], ["Al", 0.0322, 0.7536, 0.9928], ["Ga", 0.2163, 0.532, 0.9998], ["Al", 0.4995, 0.2234, 0.9891], ["Ga", 0.7201, 0.0264, 0.0064], ["Al", 0.4715, 0.7867, 0.9881], ["Ga", 0.7864, 0.4828, 0.0061], ["Y", 0.8414, 0.574, 0.8487], ["O", 0.384, 0.9394, 0.7341], ["O", 0.1295, 0.4369, 0.7173], ["O", 0.7764, 0.3722, 0.5763], ["O", 0.6352, 0.365, 0.8366], ["Y", 0.0088, 0.73, 0.5059], ["O", 0.2825, 0.17, 0.861], ["O", 0.2384, 0.6006, 0.6547], ["Nb", 0.7504, 0.3444, 0.7985], ["O", 0.0282, 0.0816, 0.8524], ["Nb", 0.6823, 0.7068, 0.6787], ["O", 0.7895, 0.9769, 0.9549], ["Nb", 0.6484, 0.6152, 0.9256], ["O", 0.1652, 0.0796, 0.7196], ["O", 0.0105, 0.5459, 0.8882], ["O", 0.3563, 0.3047, 0.7915], ["O", 0.173, 0.487, 0.8234], ["O", 0.8044, 0.1765, 0.9068], ["O", 0.1326, 0.1244, 0.4587], ["N", 0.5186, 0.2563, 0.5419], ["Nb", 0.778, 0.4583, 0.6292], ["Y", 0.9063, 0.3467, 0.9047], ["Nb", 0.1768, 0.0116, 0.8542], ["Y", 0.2135, 0.8177, 0.9263], ["O", 0.8426, 0.9426, 0.876], ["O", 0.5669, 0.7537, 0.6267], ["O", 0.0318, 0.2023, 0.9529], ["O", 0.3832, 0.8659, 0.4559], ["O", 0.9626, 0.2233, 0.5426], ["O", 0.1122, 0.3335, 0.8845], ["O", 0.8826, 0.38, 0.9756], ["N", 0.6012, 0.9479, 0.8819], ["O", 0.2411, 0.9034, 0.5684], ["N", 0.6501, 0.0493, 0.6351], ["N", 0.9972, 0.9104, 0.7557], ["Y", 0.1954, 0.7573, 0.6192], ["N", 0.3453, 0.8732, 0.9733], ["O", 0.2386, 0.6479, 0.8855], ["Y", 0.1762, 0.6889, 0.8207], ["O", 0.7715, 0.3492, 0.6732], ["Y", 0.9338, 0.4144, 0.5301], ["O", 0.8994, 0.3713, 0.8356], ["O", 0.4555, 0.4862, 0.5622], ["O", 0.4875, 0.1582, 0.7141], ["O", 0.3366, 0.0189, 0.6394], ["O", 0.54, 0.1621, 0.8905], ["Nb", 0.9114, 0.749, 0.6041], ["O", 0.5525, 0.7381, 0.9465], ["N", 0.4726, 0.9872, 0.5551], ["O", 0.822, 0.6363, 0.637], ["O", 0.6829, 0.9948, 0.7151], ["Y", 0.9663, 0.0226, 0.9234], ["O", 0.6722, 0.4727, 0.5139], ["O", 0.6484, 0.5494, 0.6765], ["O", 0.3495, 0.6157, 0.7362], ["O", 0.7722, 0.8451, 0.6464], ["O", 0.6991, 0.9332, 0.8001], ["Y", 0.0927, 0.0314, 0.6544], ["O", 0.9125, 0.1014, 0.6716], ["O", 0.0102, 0.8425, 0.6354], ["O", 0.7188, 0.0431, 0.5437], ["N", 0.0233, 0.6483, 0.7753], ["Nb", 0.7077, 0.631, 0.5186], ["O", 0.3429, 0.9396, 0.8728], ["O", 0.5252, 0.0554, 0.4721], ["O", 0.8532, 0.615, 0.5481], ["O", 0.1025, 0.2297, 0.6389], ["O", 0.7131, 0.2091, 0.4848], ["Y", 0.3629, 0.8181, 0.5222], ["Nb", 0.2703, 0.5101, 0.7], ["Nb", 0.4164, 0.7731, 0.7492], ["O", 0.6239, 0.6263, 0.4566], ["Nb", 0.7282, 0.8639, 0.8498], ["O", 0.1421, 0.6596, 0.9738], ["N", 0.5691, 0.7317, 0.539], ["O", 0.0452, 0.0559, 0.5882], ["Nb", 0.1609, 0.9176, 0.7409], ["O", 0.1232, 0.38, 0.5565], ["N", 0.6147, 0.1216, 0.9718], ["Y", 0.5019, 0.3539, 0.8913], ["Y", 0.0171, 0.4369, 0.7783], ["O", 0.3503, 0.7001, 0.5802], ["O", 0.0164, 0.5499, 0.4848], ["O", 0.1673, 0.0285, 0.9153], ["O", 0.5314, 0.5048, 0.9257], ["O", 0.1182, 0.2636, 0.7976], ["O", 0.3094, 0.3266, 0.4737], ["O", 0.5927, 0.3601, 0.6231], ["O", 0.702, 0.7033, 0.8751], ["Y", 0.9631, 0.3036, 0.6816], ["Nb", 0.7718, 0.0046, 0.6678], ["O", 0.4751, 0.0756, 0.805], ["O", 0.8866, 0.374, 0.4621], ["Y", 0.6413, 0.0984, 0.7699], ["Nb", 0.5993, 0.3848, 0.5663], ["Nb", 0.4713, 0.0345, 0.8611], ["O", 0.386, 0.4025, 0.6894], ["O", 0.203, 0.7454, 0.4895], ["Nb", 0.9119, 0.7599, 0.7648], ["O", 0.6566, 0.5588, 0.5889], ["Nb", 0.1008, 0.2247, 0.5803], ["Nb", 0.2417, 0.3237, 0.8301], ["O", 0.9345, 0.2874, 0.7467], ["O", 0.8064, 0.4977, 0.7838], ["Y", 0.9148, 0.0373, 0.5383], ["O", 0.0295, 0.8535, 0.9516], ["O", 0.8435, 0.8551, 0.5674], ["N", 0.2574, 0.1808, 0.5642], ["O", 0.3228, 0.4047, 0.8769], ["Y", 0.5721, 0.3365, 0.6925], ["O", 0.7364, 0.6021, 0.9718], ["O", 0.9375, 0.4358, 0.6294], ["O", 0.6555, 0.296, 0.7519], ["O", 0.7967, 0.7236, 0.7204], ["O", 0.2069, 0.0217, 0.7947], ["Y", 0.3335, 0.1379, 0.7569], ["Nb", 0.5999, 0.1286, 0.5145], ["O", 0.4865, 0.7621, 0.7958], ["Y", 0.2219, 0.2295, 0.9283], ["O", 0.4073, 0.2692, 0.9493], ["Nb", 0.3341, 0.0353, 0.5816], ["Y", 0.4927, 0.9964, 0.6806], ["O", 0.8448, 0.7548, 0.8174], ["Nb", 0.5093, 0.648, 0.5848], ["O", 0.9853, 0.934, 0.4875], ["O", 0.1778, 0.8629, 0.6864], ["O", 0.0516, 0.7022, 0.5757], ["O", 0.7934, 0.1723, 0.8017], ["Y", 0.6439, 0.9083, 0.5839], ["Y", 0.3182, 0.3538, 0.5346], ["Nb", 0.1674, 0.5001, 0.8971], ["O", 0.2479, 0.7943, 0.7708], ["O", 0.2037, 0.4414, 0.9497], ["O", 0.5474, 0.7758, 0.7066], ["O", 0.1327, 0.8509, 0.8564], ["O", 0.7652, 0.4867, 0.8999], ["Nb", 0.6845, 0.0714, 0.9215], ["O", 0.8043, 0.7337, 0.4833], ["Y", 0.9777, 0.1316, 0.787]]}, "definitions": "The barrier for holes is the channel's valence edge less the insulator's, and that for electrons is the insulator's conduction edge less the channel's. By our own rule, the glass's valence edge passes over one filled level for every 20 anions, which in oxides usually puts it 0.2 to 0.7 eV under the highest, and with nitrogen can put it further. Its conduction edge passes over up to as many empty levels that are spread over fewer than ten atoms.", "run_times": ["r²SCAN and HSE06 on the channel's crystal in our DFT code (8 atoms): 41 s on 16 vCPUs (AMD EPYC).", "melt, quench and vibrations of the glass with PET-MAD, 6 runs (99 atoms): 1,656 to 3,267 s each on 4 vCPUs (AMD EPYC).", "r²SCAN relaxation of the glass in our DFT code, 6 runs (99 atoms): 288 to 817 s each on 16 vCPUs (AMD EPYC, Intel Xeon).", "levels of the glass in our DFT code, once with HSE06 and twice with dielectric-dependent PBE0, 6 runs (99 atoms): 209 to 540 s each on 16 vCPUs (AMD EPYC, Intel Xeon).", "melt and quench of the insulator on the channel with PET-MAD, 10 runs (227 atoms): 966 to 1,343 s each on 16 vCPUs (AMD EPYC).", "r²SCAN relaxation of the stack in our DFT code, 10 runs (227 atoms): 185 to 435 s each on 16 vCPUs (AMD EPYC, Intel Xeon)."]}